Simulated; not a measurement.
{"formula": "Hf2O(AsO4)2", "space_group": "C2/m", "property": "refractive index and optical absorption", "method": {"name": "r²SCAN by independent particles, moved to HSE06's gap, without excitons, local fields, phonons or spin–orbit coupling", "program": "dft", "known_error": "In our tests on 54 crystals with direct gaps over 1.2 eV, it missed the refractive index measured below the gap by 3% on average, while Abbe numbers were about a quarter too high, and absorption near the edge was often only half the measured."}, "notes": ["The onsets share the error of HSE06's gap. In our tests on 19 crystals other than halides to which it gave over 6 eV, HSE06 missed the measured gap, mostly an edge of absorption, by 0.65 eV on average, and was usually too narrow.", "The remaining notes are on the crystal's structure and ground state.", "The gap in r²SCAN is typically 20 to 30% too narrow, by our tests."], "values": {"refractive_index_at_long_wavelengths": 1.79, "electronic_permittivity": 3.2, "refractive_index_at_589_nm": 1.81, "refractive_index_at_589_nm_by_polarisation": {"at 10° from c": 1.79, "along b": 1.82, "nearly perpendicular to the bc plane": 1.82}, "birefringence_at_long_wavelengths": 0.03, "birefringence_at_589_nm": 0.031, "abbe_number": 51, "onset_of_direct_absorption_at_1_per_μm_eV": 6.9, "onset_above_band_gap_eV": 0.6, "onset_of_direct_absorption_at_10_per_μm_eV": 7.17, "direct_absorption_at_589_nm_per_μm": 0, "efficiency_of_an_ideal_solar_cell_0.5_μm_thick_by_direct_absorption_percent": 0.0}, "structure": {"cell": {"a": 13.953, "b": 6.828, "c": 10.357, "beta": 132.37}, "sites": [["Hf", "4i", 0.0448, 0, 0.3603], ["Hf", "4i", 0.1496, 0, 0.0937], ["As", "4i", 0.2513, 0, 0.8386], ["As", "4i", 0.3736, 0, 0.5437], ["O", "4i", 0.0421, 0, 0.1569], ["O", "4i", 0.1113, 0, 0.6242], ["O", "4i", 0.168, 0, 0.9058], ["O", "4i", 0.2446, 0, 0.5271], ["O", "4i", 0.3222, 0, 0.3429], ["O", "8j", 0.0363, 0.2998, 0.3498], ["O", "8j", 0.1588, 0.3012, 0.0952]], "relaxed_in": "r²SCAN", "starting_structure": "a guess, made by putting other elements into another crystal's structure, and relaxing or resizing it with learned potentials"}, "ground_state": {"method": "r²SCAN", "program": "dft", "energy_above_hull_meV_per_atom": 0, "magnetic_order": "none"}, "notes_on_the_results": {"notes": ["Every transition is moved up by 1.24 eV, which makes the least direct gap 6.37 eV, as in HSE06. The band gap in HSE06 is 6.30 eV, and without phonons nothing is absorbed between the two.", "The transition across r²SCAN's least direct gap, at Γ, is forbidden or nearly so: its Kane energy 2|p|²/m is under 0.01 eV. The first transition at that point whose mean Kane energy is 1 eV or more lies 0.48 eV higher.", "Direct absorption that is under 1 per μm, but can still matter in a thick piece, begins at the least direct gap of 6.37 eV.", "Some polarisation reaches 1 per μm at 6.84 eV, and at 7.02 eV all of them do, a spread of 0.18 eV. The first polarisation lies at 32° from c and the last at 7° from a, 86° apart.", "Up to 13 eV, the mean ε₂, smoothed by 0.1 eV, has peaks of 4.8 at 8.1 eV and 3.9 at 11.4 eV."]}, "run_times": {"this_property": ["HSE06 single point with band energies (26 atoms, 18 k-points, bands at 4 k-points): 65 s on 16 vCPUs (AMD EPYC).", "r²SCAN single point with independent-particle optics, 2 runs (26 atoms, 45 k-points): 43 s (1 k-point for the optics, 70 empty bands) and 14 min (98 empty bands, k·p interpolation between the k-points) on 4 vCPUs (AMD EPYC).", "Together these used 77 vCPU-minutes."]}}